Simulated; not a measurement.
{"formula": "La6Ti2O5S8", "space_group": "P2_1/m", "property": "lattice thermal conductivity", "of": {"temperature_K": 300}, "method": {"name": "harmonic phonons by finite displacements in r²SCAN", "program": "Our DFT code for the forces and phonopy 4.13 for the interpolation, with our own scripts for the force constants and sums", "known_error": "In our tests of r²SCAN, 11 of 136 crystals with a measured structure had an imaginary mode, and in 7 crystals whose lowest mode was at 20i to 73i cm⁻¹, VASP's lay within 9 cm⁻¹ of it."}, "notes": ["Wavevectors q are in the reciprocal axes of the conventional cell.", "The remaining notes are on the crystal's structure and ground state.", "The gap in r²SCAN is typically 20 to 30% too narrow, by our tests."], "structure": {"cell": {"a": 12.765, "b": 4.011, "c": 16.493, "beta": 97.1}, "sites": [["La", "2e", 0, 0.25, 0.1198], ["La", "2e", 0.0679, 0.25, 0.3828], ["La", "2e", 0.3958, 0.25, 0.3735], ["La", "2e", 0.6146, 0.25, 0.1026], ["La", "2e", 0.6804, 0.25, 0.8516], ["La", "2e", 0.7297, 0.25, 0.3975], ["Ti", "2e", 0.156, 0.25, 0.732], ["Ti", "2e", 0.442, 0.25, 0.7268], ["O", "2e", 0.2886, 0.25, 0.6927], ["O", "2e", 0.4541, 0.25, 0.8387], ["O", "2e", 0.5666, 0.25, 0.2817], ["O", "2e", 0.5836, 0.25, 0.7136], ["O", "2e", 0.8475, 0.25, 0.283], ["S", "2e", 0.0878, 0.25, 0.5681], ["S", "2e", 0.1969, 0.25, 0.8725], ["S", "2e", 0.2252, 0.25, 0.2312], ["S", "2e", 0.392, 0.25, 0.0348], ["S", "2e", 0.4308, 0.25, 0.5618], ["S", "2e", 0.7642, 0.25, 0.5761], ["S", "2e", 0.8872, 0.25, 0.9541], ["S", "2e", 0.9723, 0.25, 0.7452]], "relaxed_in": "r²SCAN", "starting_structure": "a calculated one from the Materials Project"}, "values": {"conductivity_W_per_m_K": null}, "ground_state": {"method": "r²SCAN", "program": "our DFT code", "energy_above_hull_meV_per_atom": 3, "magnetic_order": "none"}, "notes_on_the_results": {"notes": ["No conductivity was calculated, since the Boltzmann equation needs every phonon to be real.", "There are imaginary modes at 4 of the 8 wavevectors that were calculated. The lowest calculated mode is 292i cm⁻¹ at q = (0, 0, 1/2). It has 65% of its kinetic energy on Ti and 32% on O, and moves the atoms mostly along b. O moves furthest. So the crystal would distort at 0 K."]}, "run_times": {"this_property": ["Our DFT code, r²SCAN single point, 339 runs: from 24 s (42 atoms, 32 k-points) to 4.2 min (84 atoms, 16 k-points) on 16 vCPUs, summing to 9.6 h.", "Our DFT code, r²SCAN DFPT permittivity and Born charges with their ground state (42 atoms, 24 k-points, further k-points of its own for the field's response): 82 s on 16 vCPUs (AMD EPYC).", "phonopy, phonon spectrum and thermal properties from given force constants (42 atoms): 37 s on 4 vCPUs (Intel Xeon).", "phonopy, phonon density of states from given force constants (42 atoms): 3 s on 4 vCPUs (Intel Xeon).", "Together these used 154 vCPU-hours."]}}